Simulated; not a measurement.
{"formula": "ScMg5Ag4", "space_group": "P4/mmm", "property": "optical response and colour of a metal", "method": {"name": "r²SCAN", "program": "dft", "known_error": "In our tests on 21 metals, its reflectance near 633 nm missed the measured one by 4 percentage points in the median, but by 19 to 28 in copper, TiN and AuAl₂, and in an earlier test by 38 in VN."}, "notes": ["The spectrum is that of independent particles, without local fields or spin–orbit coupling. The free electrons' damping isn't calculated, but taken as 0.1 eV. The transitions between bands are smeared by 0.1 eV, and their lifetimes, which would smooth peaks and dips, are left out.", "A reflectance is a flat surface's at normal incidence, and the colour is that of its mirror reflection in daylight. They and ε are means over polarisations. The film is free-standing and has that mean ε, and the sunlight is AM1.5G. The sphere is far smaller than the wavelength, and a value for a range is a mean over photon energy. The dip is the lowest clear local minimum from 390 to 750 nm, and its place is only rough.", "r²SCAN puts the filled d bands of Ag too high, so any transitions from them begin too low, in a true metal by some tenths of an eV. These are the figures of the magnetic order that is given, and can change much with that order. The plasma energy and colour can be far off if the moments are false.", "The lowest plasmon is taken as the first energy at which ε₁ rises through zero with an ε₂ under 2, or under 5 if that zero is sharp. The strongest peak of energy loss can lie far higher. Over 8 eV ε₁ often grazes zero, so the plasmon can be many eV wide, and another zero could have counted. Its energy hasn't been tested against measurement."], "caution": "The crystal's structure or ground state is in some doubt; see the notes after the results.", "values": {"unscreened_plasma_energy_of_free_electrons_eV": 6.15, "least_unscreened_plasma_energy_over_polarisations_eV": 6.03, "polarisation_of_plasmon_and_onset": "none, as they are those of the mean ε", "lowest_plasmon_eV": 8.95, "interband_onset_eV": null, "reflectance_percent": {"450 nm": 73, "550 nm": 68, "633 nm": 68, "650 nm": 68}, "permittivity_at_633_nm": {"ε1": -12, "ε2": 16}, "dip_in_reflectance": {"wavelength_nm": 570, "reflectance_percent": 68}, "interband_ε2": {"0.5 eV": 99, "0.75 eV": 45, "1 eV": 24, "1.25 eV": 21, "1.5 eV": 18, "2 eV": 15, "3 eV": 6.3, "5 eV": 3.7}, "plasmonic_quality_−ε1/ε2_at_633_nm": 0.75, "colour_CIELAB": {"L*": 86, "a*": 1, "b*": -3, "C*": 3}, "sunlight_absorbed_by_an_opaque_piece_percent": 23, "daylight_through_a_10_nm_film_percent": 25, "width_of_hyperbolic_range_eV": 0.0, "absorption_of_a_small_sphere_in_water_um2_per_um3": {"400 to 700 nm": 15, "700 to 1350 nm": 3.4}, "mean_interband_ε2_from_800_to_2500_nm": 35}, "structure": {"cell": {"a": 3.271, "c": 17.896}, "sites": [["Sc", "1a", 0, 0, 0], ["Mg", "1d", 0.5, 0.5, 0.5], ["Mg", "2h", 0.5, 0.5, 0.1256], ["Mg", "2h", 0.5, 0.5, 0.3126], ["Ag", "2g", 0, 0, 0.2189], ["Ag", "2g", 0, 0, 0.4064]], "relaxed_in": "r²SCAN", "starting_structure": "a calculated one from the Alexandria database"}, "ground_state": {"method": "r²SCAN", "program": "dft", "energy_above_hull_meV_per_atom": 35, "magnetic_order": "ferromagnetic"}, "notes_on_the_results": {"notes": ["The free electrons' plasma energy is 6.15 eV (6.2 across c and 6.0 along c). With the transitions between bands, the lowest plasmon lies at 8.95 eV, where the mean ε₁ rises through zero and ε₂, with the free electrons' part, is 0.99.", "Up to 8 eV, the mean ε₂ of the transitions between bands has a local peak of 4.1 at 4.8 eV. It is already over 1 at 0.3 eV, the lowest energy that is looked at, so no onset is given. A clear window, in which it stays under 1 just above the plasmon, is looked for only where the plasmon lies under 5 eV.", "At 633 nm, depending on the polarisation, it reflects 69% across c and 65% along c, a contrast of 4 points.", "Between 0.5 and 5 eV, a small sphere of it in water absorbs with its most prominent peak at 3.83 eV, where its cross-section for each volume is 154 μm² per μm³ and ε is −3.5 + 2.5i for the polarisation that absorbs most. The sphere's plasmon needs ε₁ near −3.5 and a small ε₂.", "The remaining notes are on the crystal's structure and ground state.", "DFT often gives a metal weak moments that the real one lacks, so this one's may not be real."]}, "run_times": {"this_property": ["r²SCAN single point with independent-particle optics (10 atoms, 484 k-points, 242-point k-mesh for the optics, 133 bands, k·p interpolation between the k-points, spin-polarised): 50 s on 16 vCPUs (AMD EPYC)."]}}